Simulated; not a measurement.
{"formula": "Y5InTe4", "space_group": "I4/m", "property": "plasma frequency and Fermi velocity", "method": {"name": "r²SCAN+rVV10", "program": "The DFT code and BoltzTraP2 26.3.1", "known_error": "In our tests on 28 metals, its plasma frequencies missed the measured ones by 13% in the median and were mostly too high, most of all in the magnets Fe and FeSn, at 1.7 and 2.6 times the measured."}, "notes": ["BoltzTraP2 interpolated the bands from 112 irreducible k-points. The sums over the Fermi surface are at 300 K, without spin–orbit coupling. The plasma frequency is Drude's, unscreened. All electrons are taken to have one mean free path λ, which isn't calculated. Correlations that make electrons heavier are left out."], "values": {"plasma_frequency_eV": 3.49, "rms_fermi_velocity_1e5_m_per_s": 6.18, "resistivity_times_mean_free_path_1e-16_ohm_m2": 25.6, "lowest_plasma_frequency_eV": 3.29, "highest_plasma_frequency_eV": 3.85, "resistivity_times_mean_free_path_along_best_axis_1e-16_ohm_m2": 21.3, "resistivity_times_mean_free_path_along_worst_axis_1e-16_ohm_m2": 28.6}, "structure": {"cell": {"a": 9.756, "c": 6.146}, "sites": [["Y", "2a", 0, 0, 0], ["Y", "8h", 0.2099, 0.4021, 0], ["In", "2b", 0, 0, 0.5], ["Te", "8h", 0.0959, 0.6973, 0]], "relaxed_in": "r²SCAN+rVV10", "starting_structure": "a calculated one from the Alexandria database"}, "ground_state": {"method": "r²SCAN+rVV10", "program": "dft", "energy_above_hull_meV_per_atom": 0, "magnetic_order": "none"}, "notes_on_the_results": {"notes": ["The plasma frequency is 3.29 eV in the ab plane and 3.85 along c, with a root mean square of 3.49. On their own k-mesh, these sums have 0.36 states per eV and atom at the Fermi level.", "The resistivity times λ is 28.6 × 10⁻¹⁶ Ω m² in the ab plane and 21.3 along c, with a harmonic mean of 25.6."]}, "run_times": {"this_property": ["r²SCAN+rVV10 single point with band energies, 3 runs (10 atoms, 160 k-points): from 9 s (bands at 42 k-points) to 18 s (bands at 320 k-points) on 16 vCPUs (AMD EPYC), summing to 40 s.", "BoltzTraP2, band interpolation and Boltzmann transport, 2 runs (10 atoms, 7 bands): 5 s (42 irreducible k-points) and 6 s (112 irreducible k-points) on 4 vCPUs (AMD EPYC).", "Together these used 11 vCPU-minutes."]}}